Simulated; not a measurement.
{"formula": "CoSeO3·H2O", "space_group": "P2_1/c", "property": "infrared spectrum", "method": {"name": "r²SCAN+U+rVV10 (U = 2.3 eV on Co), from the harmonic vibrations at Γ and the Born charges, with those charges from Berry phases, and with the electronic permittivity in HSE06", "program": "dft", "known_error": "In our tests of r²SCAN on 200 measured infrared and Raman lines of 41 crystals, half of the frequencies were within 1.6% and nine in ten within 7%, soft ones worst, but no intensity was compared with a measurement; none of those tests was on a magnet."}, "notes": ["In our tests HSE06's electronic permittivity was 5% below the measured one in MnO, and 7 to 25% below PBEsol+U's in four oxides.", "By symmetry, the optical modes are 24Ag + 24Bg, seen in Raman spectra alone; and 23Au + 22Bu, seen in infrared spectra alone.", "Only a few kinds of bond are examined in naming a mode's motion, so it may also stretch others.", "The lines are at their harmonic, transverse frequencies. Stability away from Γ wasn't calculated. Intensities are areas, averaged over directions and for a mole of the formula as it's written. A relative one has the largest as 100, and is null where symmetry forbids the line. Brackets give the direction of the field that is absorbed. Only the main shares of the kinetic energy are given.", "Harmonic stretches of bonds to H lie several per cent above the real ones.", "The remaining notes are on the crystal's structure and ground state.", "In our tests on oxides, the gap in r²SCAN with a U missed measured ones by 0.5 eV on average, and was about as often too wide as too narrow.", "r²SCAN+U+rVV10 can choose the wrong magnetic order, or give one to a crystal that really has none."], "caution": "Some of these results are doubtful; see the notes after them.", "structure": {"cell": {"a": 5.657, "b": 4.761, "c": 13.16, "beta": 103.16}, "sites": [["Co", "4e", 0.2383, 0.1829, 0.2315], ["H", "4e", 0.0255, 0.7093, 0.612], ["H", "4e", 0.3015, 0.7348, 0.1279], ["Se", "4e", 0.3317, 0.7316, 0.9016], ["O", "4e", 0.0676, 0.5859, 0.827], ["O", "4e", 0.1789, 0.6163, 0.6118], ["O", "4e", 0.309, 0.0708, 0.8696], ["O", "4e", 0.4836, 0.0865, 0.6747]], "relaxed_in": "r²SCAN+U+rVV10 (U = 2.3 eV on Co)", "starting_structure": "a calculated one from the Materials Project"}, "values": {"infrared_active_lines": 45, "strongest_line_cm-1": 625, "its_intensity_km_per_mol": 757, "total_intensity_km_per_mol": 5161, "highest_polar_longitudinal_frequency_cm-1": 3612, "lines": [{"frequency_cm-1": 36, "symmetry": "Bg", "relative_intensity": null, "raman_active": true, "kinetic_energy": "Se 37%, Co 31%, O 31%", "motion": "shifts SeO₃ groups"}, {"frequency_cm-1": 36, "symmetry": "Ag", "relative_intensity": null, "raman_active": true, "kinetic_energy": "Se 35%, O 33%, Co 31%", "motion": "shifts SeO₃ groups"}, {"frequency_cm-1": 50, "symmetry": "Bg", "relative_intensity": null, "raman_active": true, "kinetic_energy": "Se 40%, Co 30%, O 29%", "motion": "shifts SeO₃ groups"}, {"frequency_cm-1": 97, "symmetry": "Au (∥ b)", "relative_intensity": 0, "raman_active": false, "kinetic_energy": "Se 62%, Co 18%, O 18%", "motion": "shifts SeO₃ groups"}, {"frequency_cm-1": 102, "symmetry": "Ag", "relative_intensity": null, "raman_active": true, "kinetic_energy": "Se 61%, Co 22%, O 16%", "motion": "shifts SeO₃ groups"}, {"frequency_cm-1": 113, "symmetry": "Bu (⊥ b)", "relative_intensity": 0, "raman_active": false, "kinetic_energy": "Se 65%, O 33%", "motion": "shifts SeO₃ groups"}, {"frequency_cm-1": 123, "symmetry": "Bg", "relative_intensity": null, "raman_active": true, "kinetic_energy": "Se 59%, O 38%", "motion": "shifts SeO₃ groups"}, {"frequency_cm-1": 134, "symmetry": "Ag", "relative_intensity": null, "raman_active": true, "kinetic_energy": "Co 55%, O 28%"}, {"frequency_cm-1": 134, "symmetry": "Au (∥ b)", "relative_intensity": 2, "raman_active": false, "kinetic_energy": "Co 51%, O 36%"}, {"frequency_cm-1": 147, "symmetry": "Ag", "relative_intensity": null, "raman_active": true, "kinetic_energy": "O 80%"}, {"frequency_cm-1": 148, "symmetry": "Au (∥ b)", "relative_intensity": 0, "raman_active": false, "kinetic_energy": "O 67%, Co 26%"}, {"frequency_cm-1": 149, "symmetry": "Bg", "relative_intensity": null, "raman_active": true, "kinetic_energy": "Co 56%, O 32%"}, {"frequency_cm-1": 150, "symmetry": "Bu (⊥ b)", "relative_intensity": 0, "raman_active": false, "kinetic_energy": "Co 59%, O 32%"}, {"frequency_cm-1": 152, "symmetry": "Ag", "relative_intensity": null, "raman_active": true, "kinetic_energy": "O 64%, Se 21%"}, {"frequency_cm-1": 156, "symmetry": "Au (∥ b)", "relative_intensity": 4, "raman_active": false, "kinetic_energy": "O 63%, Se 21%"}, {"frequency_cm-1": 161, "symmetry": "Bu (⊥ b)", "relative_intensity": 2, "raman_active": false, "kinetic_energy": "O 67%, Se 17%"}, {"frequency_cm-1": 162, "symmetry": "Bg", "relative_intensity": null, "raman_active": true, "kinetic_energy": "O 69%, Se 21%", "motion": "turns SeO₃ groups"}, {"frequency_cm-1": 180, "symmetry": "Bg", "relative_intensity": null, "raman_active": true, "kinetic_energy": "O 59%, Se 16%", "motion": "shifts H₂O groups"}, {"frequency_cm-1": 191, "symmetry": "Bu (⊥ b)", "relative_intensity": 0, "raman_active": false, "kinetic_energy": "O 43%, Co 26%, Se 17%"}, {"frequency_cm-1": 192, "symmetry": "Au (∥ b)", "relative_intensity": 0, "raman_active": false, "kinetic_energy": "Se 40%, O 32%, Co 25%"}, {"frequency_cm-1": 195, "symmetry": "Ag", "relative_intensity": null, "raman_active": true, "kinetic_energy": "Se 43%, Co 31%, O 23%"}, {"frequency_cm-1": 198, "symmetry": "Bg", "relative_intensity": null, "raman_active": true, "kinetic_energy": "O 51%, Co 43%"}, {"frequency_cm-1": 199, "symmetry": "Bu (⊥ b)", "relative_intensity": 10, "raman_active": false, "kinetic_energy": "O 70%, Co 25%"}, {"frequency_cm-1": 205, "symmetry": "Au (∥ b)", "relative_intensity": 6, "raman_active": false, "kinetic_energy": "Co 37%, Se 34%, O 27%"}, {"frequency_cm-1": 207, "symmetry": "Ag", "relative_intensity": null, "raman_active": true, "kinetic_energy": "O 40%, Se 36%, Co 20%"}, {"frequency_cm-1": 223, "symmetry": "Au (∥ b)", "relative_intensity": 0, "raman_active": false, "kinetic_energy": "O 95%", "motion": "turns SeO₃ groups"}, {"frequency_cm-1": 228, "symmetry": "Bu (⊥ b)", "relative_intensity": 1, "raman_active": false, "kinetic_energy": "O 67%"}, {"frequency_cm-1": 229, "symmetry": "Ag", "relative_intensity": null, "raman_active": true, "kinetic_energy": "O 96%", "motion": "turns SeO₃ groups"}, {"frequency_cm-1": 235, "symmetry": "Bg", "relative_intensity": null, "raman_active": true, "kinetic_energy": "O 66%"}, {"frequency_cm-1": 237, "symmetry": "Ag", "relative_intensity": null, "raman_active": true, "kinetic_energy": "O 61%, Co 36%"}, {"frequency_cm-1": 247, "symmetry": "Ag", "relative_intensity": null, "raman_active": true, "kinetic_energy": "O 55%, Co 26%"}, {"frequency_cm-1": 248, "symmetry": "Au (∥ b)", "relative_intensity": 2, "raman_active": false, "kinetic_energy": "O 65%, Co 27%"}, {"frequency_cm-1": 252, "symmetry": "Au (∥ b)", "relative_intensity": 0, "raman_active": false, "kinetic_energy": "O 59%, Co 28%"}, {"frequency_cm-1": 254, "symmetry": "Bu (⊥ b)", "relative_intensity": 4, "raman_active": false, "kinetic_energy": "O 79%"}, {"frequency_cm-1": 258, "symmetry": "Bg", "relative_intensity": null, "raman_active": true, "kinetic_energy": "O 82%"}, {"frequency_cm-1": 264, "symmetry": "Au (∥ b)", "relative_intensity": 2, "raman_active": false, "kinetic_energy": "O 47%, H 31%, Co 21%"}, {"frequency_cm-1": 269, "symmetry": "Ag", "relative_intensity": null, "raman_active": true, "kinetic_energy": "O 46%, H 25%, Co 25%"}, {"frequency_cm-1": 277, "symmetry": "Bu (⊥ b)", "relative_intensity": 9, "raman_active": false, "kinetic_energy": "O 48%, Co 34%"}, {"frequency_cm-1": 281, "symmetry": "Bg", "relative_intensity": null, "raman_active": true, "kinetic_energy": "O 77%, H 15%"}, {"frequency_cm-1": 290, "symmetry": "Bu (⊥ b)", "relative_intensity": 3, "raman_active": false, "kinetic_energy": "O 47%, Co 38%"}, {"frequency_cm-1": 294, "symmetry": "Bg", "relative_intensity": null, "raman_active": true, "kinetic_energy": "Co 62%, Se 19%, O 18%"}, {"frequency_cm-1": 338, "symmetry": "Au (∥ b)", "relative_intensity": 0, "raman_active": false, "kinetic_energy": "O 68%, Co 17%", "motion": "stretches Co–O"}, {"frequency_cm-1": 343, "symmetry": "Ag", "relative_intensity": null, "raman_active": true, "kinetic_energy": "O 73%, Co 21%", "motion": "shifts H₂O groups"}, {"frequency_cm-1": 346, "symmetry": "Bu (⊥ b)", "relative_intensity": 6, "raman_active": false, "kinetic_energy": "O 66%, Co 21%", "motion": "stretches Co–O"}, {"frequency_cm-1": 351, "symmetry": "Bg", "relative_intensity": null, "raman_active": true, "kinetic_energy": "O 65%, Co 25%", "motion": "shifts H₂O groups"}, {"frequency_cm-1": 356, "symmetry": "Ag", "relative_intensity": null, "raman_active": true, "kinetic_energy": "O 69%, H 23%", "motion": "stretches Co–O"}, {"frequency_cm-1": 356, "symmetry": "Au (∥ b)", "relative_intensity": 2, "raman_active": false, "kinetic_energy": "O 67%, H 21%", "motion": "stretches Co–O"}, {"frequency_cm-1": 368, "symmetry": "Bu (⊥ b)", "relative_intensity": 6, "raman_active": false, "kinetic_energy": "O 47%, H 39%"}, {"frequency_cm-1": 375, "symmetry": "Bg", "relative_intensity": null, "raman_active": true, "kinetic_energy": "O 49%, H 40%"}, {"frequency_cm-1": 400, "symmetry": "Au (∥ b)", "relative_intensity": 3, "raman_active": false, "kinetic_energy": "O 74%, H 23%", "motion": "bends SeO₃ groups"}, {"frequency_cm-1": 410, "symmetry": "Ag", "relative_intensity": null, "raman_active": true, "kinetic_energy": "O 65%, H 31%", "motion": "bends SeO₃ groups"}, {"frequency_cm-1": 421, "symmetry": "Bu (⊥ b)", "relative_intensity": 25, "raman_active": false, "kinetic_energy": "O 79%, Se 20%", "motion": "bends SeO₃ groups"}, {"frequency_cm-1": 429, "symmetry": "Bu (⊥ b)", "relative_intensity": 9, "raman_active": false, "kinetic_energy": "O 87%", "motion": "bends SeO₃ groups"}, {"frequency_cm-1": 433, "symmetry": "Bg", "relative_intensity": null, "raman_active": true, "kinetic_energy": "O 83%", "motion": "bends SeO₃ groups"}, {"frequency_cm-1": 434, "symmetry": "Ag", "relative_intensity": null, "raman_active": true, "kinetic_energy": "O 82%", "motion": "bends SeO₃ groups"}, {"frequency_cm-1": 437, "symmetry": "Au (∥ b)", "relative_intensity": 4, "raman_active": false, "kinetic_energy": "O 83%", "motion": "bends SeO₃ groups"}, {"frequency_cm-1": 460, "symmetry": "Bg", "relative_intensity": null, "raman_active": true, "kinetic_energy": "O 82%", "motion": "bends SeO₃ groups"}, {"frequency_cm-1": 474, "symmetry": "Ag", "relative_intensity": null, "raman_active": true, "kinetic_energy": "O 83%", "motion": "bends SeO₃ groups"}, {"frequency_cm-1": 474, "symmetry": "Au (∥ b)", "relative_intensity": 38, "raman_active": false, "kinetic_energy": "O 83%", "motion": "bends SeO₃ groups"}, {"frequency_cm-1": 491, "symmetry": "Bu (⊥ b)", "relative_intensity": 1, "raman_active": false, "kinetic_energy": "O 86%", "motion": "bends SeO₃ groups"}, {"frequency_cm-1": 494, "symmetry": "Bg", "relative_intensity": null, "raman_active": true, "kinetic_energy": "O 85%", "motion": "bends SeO₃ groups"}, {"frequency_cm-1": 624, "symmetry": "Bg", "relative_intensity": null, "raman_active": true, "kinetic_energy": "O 82%, Se 15%", "motion": "stretches Se–O antisymmetrically"}, {"frequency_cm-1": 625, "symmetry": "Bu (⊥ b)", "relative_intensity": 100, "raman_active": false, "kinetic_energy": "O 83%, Se 16%", "motion": "stretches Se–O antisymmetrically"}, {"frequency_cm-1": 638, "symmetry": "Ag", "relative_intensity": null, "raman_active": true, "kinetic_energy": "O 80%, Se 16%", "motion": "stretches Se–O antisymmetrically"}, {"frequency_cm-1": 640, "symmetry": "Au (∥ b)", "relative_intensity": 0, "raman_active": false, "kinetic_energy": "O 80%, Se 16%", "motion": "stretches Se–O antisymmetrically"}, {"frequency_cm-1": 709, "symmetry": "Au (∥ b)", "relative_intensity": 40, "raman_active": false, "kinetic_energy": "O 81%", "motion": "stretches Se–O"}, {"frequency_cm-1": 709, "symmetry": "Ag", "relative_intensity": null, "raman_active": true, "kinetic_energy": "O 82%", "motion": "stretches Se–O"}, {"frequency_cm-1": 721, "symmetry": "Bu (⊥ b)", "relative_intensity": 14, "raman_active": false, "kinetic_energy": "O 89%", "motion": "stretches Se–O"}, {"frequency_cm-1": 729, "symmetry": "Bg", "relative_intensity": null, "raman_active": true, "kinetic_energy": "O 83%", "motion": "stretches Se–O"}, {"frequency_cm-1": 781, "symmetry": "Bu (⊥ b)", "relative_intensity": 24, "raman_active": false, "kinetic_energy": "H 92%", "motion": "turns H₂O groups"}, {"frequency_cm-1": 797, "symmetry": "Bg", "relative_intensity": null, "raman_active": true, "kinetic_energy": "H 77%, O 21%", "motion": "turns H₂O groups"}, {"frequency_cm-1": 799, "symmetry": "Au (∥ b)", "relative_intensity": 15, "raman_active": false, "kinetic_energy": "H 75%, O 22%", "motion": "turns H₂O groups"}, {"frequency_cm-1": 801, "symmetry": "Ag", "relative_intensity": null, "raman_active": true, "kinetic_energy": "H 73%, O 24%", "motion": "turns H₂O groups"}, {"frequency_cm-1": 828, "symmetry": "Bu (⊥ b)", "relative_intensity": 19, "raman_active": false, "kinetic_energy": "O 73%, H 16%", "motion": "stretches Se–O"}, {"frequency_cm-1": 832, "symmetry": "Bg", "relative_intensity": null, "raman_active": true, "kinetic_energy": "O 60%, H 30%", "motion": "stretches Se–O"}, {"frequency_cm-1": 833, "symmetry": "Ag", "relative_intensity": null, "raman_active": true, "kinetic_energy": "O 62%, H 29%", "motion": "stretches Se–O"}, {"frequency_cm-1": 841, "symmetry": "Au (∥ b)", "relative_intensity": 26, "raman_active": false, "kinetic_energy": "O 73%, H 16%", "motion": "stretches Se–O"}, {"frequency_cm-1": 853, "symmetry": "Bu (⊥ b)", "relative_intensity": 12, "raman_active": false, "kinetic_energy": "H 83%", "motion": "turns H₂O groups"}, {"frequency_cm-1": 865, "symmetry": "Ag", "relative_intensity": null, "raman_active": true, "kinetic_energy": "H 80%, O 18%", "motion": "turns H₂O groups"}, {"frequency_cm-1": 871, "symmetry": "Au (∥ b)", "relative_intensity": 0, "raman_active": false, "kinetic_energy": "H 91%", "motion": "turns H₂O groups"}, {"frequency_cm-1": 876, "symmetry": "Bg", "relative_intensity": null, "raman_active": true, "kinetic_energy": "H 78%, O 20%", "motion": "turns H₂O groups"}, {"frequency_cm-1": 1588, "symmetry": "Au (∥ b)", "relative_intensity": 50, "raman_active": false, "kinetic_energy": "H 92%", "motion": "bends H₂O groups"}, {"frequency_cm-1": 1589, "symmetry": "Ag", "relative_intensity": null, "raman_active": true, "kinetic_energy": "H 92%", "motion": "bends H₂O groups"}, {"frequency_cm-1": 1589, "symmetry": "Bu (⊥ b)", "relative_intensity": 0, "raman_active": false, "kinetic_energy": "H 92%", "motion": "bends H₂O groups"}, {"frequency_cm-1": 1591, "symmetry": "Bg", "relative_intensity": null, "raman_active": true, "kinetic_energy": "H 92%", "motion": "bends H₂O groups"}, {"frequency_cm-1": 3451, "symmetry": "Au (∥ b)", "relative_intensity": 84, "raman_active": false, "kinetic_energy": "H 95%", "motion": "stretches O–H"}, {"frequency_cm-1": 3451, "symmetry": "Ag", "relative_intensity": null, "raman_active": true, "kinetic_energy": "H 95%", "motion": "stretches O–H"}, {"frequency_cm-1": 3451, "symmetry": "Bu (⊥ b)", "relative_intensity": 61, "raman_active": false, "kinetic_energy": "H 95%", "motion": "stretches O–H"}, {"frequency_cm-1": 3452, "symmetry": "Bg", "relative_intensity": null, "raman_active": true, "kinetic_energy": "H 95%", "motion": "stretches O–H"}, {"frequency_cm-1": 3591, "symmetry": "Ag", "relative_intensity": null, "raman_active": true, "kinetic_energy": "H 94%", "motion": "stretches O–H"}, {"frequency_cm-1": 3591, "symmetry": "Bg", "relative_intensity": null, "raman_active": true, "kinetic_energy": "H 94%", "motion": "stretches O–H"}, {"frequency_cm-1": 3591, "symmetry": "Au (∥ b)", "relative_intensity": 3, "raman_active": false, "kinetic_energy": "H 94%", "motion": "stretches O–H"}, {"frequency_cm-1": 3592, "symmetry": "Bu (⊥ b)", "relative_intensity": 95, "raman_active": false, "kinetic_energy": "H 94%", "motion": "stretches O–H"}]}, "ground_state": {"method": "r²SCAN+U+rVV10", "program": "dft", "energy_above_hull_meV_per_atom": 8, "magnetic_order": "antiferromagnetic"}, "notes_on_the_results": {"notes": ["The second strongest line, at 3592 cm⁻¹, is 95% as strong as the strongest, so a small error could make them change places.", "The Born charges, as means over directions and each element's atoms, are 2.15 for Co, 0.62 for H, 2.61 for Se and −1.50 for O. A line's dipole needn't follow from the mean Born charges, since their principal values run from 0.34 to 1.09 for H, from 1.80 to 3.31 for Se and from −2.68 to −0.88 for O."]}, "run_times": {"this_property": ["r²SCAN+U+rVV10 finite-difference Γ-point phonons with their ground state (32 atoms, 32 k-points, spin-polarised): 68 min on 16 vCPUs (Intel Xeon).", "r²SCAN+U+rVV10 single point with Berry-phase polarisation, 49 runs (32 atoms, 40 k-points, spin-polarised): 18 to 72 s each on 16 vCPUs, summing to 36 min.", "HSE06 single point (32 atoms, 9 k-points, spin-polarised): 98 s on 16 vCPUs (Intel Xeon).", "HSE06 DFPT permittivity and Born charges with their ground state (32 atoms, 9 k-points, further k-points of its own for the field's response, spin-polarised): 6.9 min on 32 vCPUs (Intel Xeon).", "Together these used 32 vCPU-hours."]}}